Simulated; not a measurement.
{"formula": "Ni2IrSn4", "space_group": "C2/m", "property": "Bader charges", "method": {"name": "r²SCAN, with Bader's analysis of the density", "program": "our DFT code", "known_error": "In our tests on over 100 crystals, our DFT code's and VASP's mean charges of an element differed by 0.01 e in the median, and by about 0.3 e at most, in perchlorates, where our DFT code's match a calculation with all the electrons."}, "notes": ["Sites are numbered by element in the order of the structure's list, and are given only where an element's atoms differ by 0.05 e or more.", "A Bader charge is not an oxidation state: in a salt it's usually smaller, and in an alloy it also counts how the atoms share the space.", "Our own script averages the atoms' charges, and gives any maximum of the density on a bond between two like atoms of a non-metal or metalloid to those atoms.", "Electrons between the atoms, as in an electride, count as an atom's unless the density has a maximum there.", "The values leave out spin–orbit coupling."], "values": {"mean_charges_e": {"Ni": -0.33, "Ir": -1.14, "Sn": 0.45}, "charges_of_unlike_sites_e": {"Sn1": 0.42, "Sn2": 0.48}, "mean_basin_volumes_Å3": {"Ni": 13.4, "Ir": 22.6, "Sn": 20.1}}, "structure": {"cell": {"a": 12.42, "b": 4.092, "c": 5.299, "beta": 105.16}, "sites": [["Ni", "4i", 0.2195, 0, 0.3372], ["Ir", "2a", 0, 0, 0], ["Sn", "4i", 0.1758, 0, 0.8127], ["Sn", "4i", 0.4251, 0, 0.6764]], "relaxed_in": "r²SCAN", "starting_structure": "a calculated one from the Alexandria database"}, "ground_state": {"method": "r²SCAN", "program": "our DFT code", "energy_above_hull_meV_per_atom": 44, "magnetic_order": "none"}, "run_times": {"this_property": ["Our DFT code, r²SCAN single point with Bader charges (7 atoms, 768 k-points): 13 s on 16 vCPUs (AMD EPYC)."]}}